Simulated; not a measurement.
{"formula": "Y6MoO12", "space_group": "R-3", "property": "vacancy", "of": {"defect": "Y vacancy", "charge": 0}, "method": {"name": "r²SCAN supercell, relaxed in a fixed cell", "program": "dft", "known_error": "In 25 pure metals the vacancy's energy was 0.3 eV from the measured one on average and up to 1.1 eV off, and five vacancies other than O's in compounds with a gap were 0.2 to 1.1 eV too low; no alloy or metallic compound was checked, and of magnetic compounds only two oxides, whose O vacancies were 0.3 and 0.9 eV too high."}, "notes": ["It is in a supercell of 114 atoms that repeats every 11.7 Å.", "In the compound the chemical potential of Y is at most its element's, and wherever it is lower, the vacancy costs less by as much.", "Only the neutral defect was calculated, though in a crystal with a gap a charged one may cost less.", "The remaining notes are on the crystal's structure and ground state.", "The gap in r²SCAN is typically 20 to 30% too narrow, by our tests."], "caution": "Some of these results are doubtful; see the notes after them.", "values": {"formation_energy_with_its_atom_put_in_its_element_eV": 13.07, "the_same_with_no_atom_moved_eV": 15.48, "element_as": "hcp Y (space group P6_3/mmc, ferromagnetic in r²SCAN, unlike the real metal; the moments lower that metal by about 40 meV per Y atom)", "change_of_net_moment_muB": 1.0}, "structure": {"cell": {"a": 9.75, "c": 9.326}, "sites": [["Y", "18f", 0.0424, 0.2551, 0.6439], ["Mo", "3a", 0, 0, 0], ["O", "18f", 0.032, 0.2235, 0.4003], ["O", "18f", 0.038, 0.1828, 0.8879]], "relaxed_in": "r²SCAN", "starting_structure": "a calculated one from the Materials Cloud three-dimensional crystals database, as copied in the data set Massive Atomic Diversity"}, "ground_state": {"method": "r²SCAN", "program": "dft", "energy_above_hull_meV_per_atom": 0, "magnetic_order": "none"}, "notes_on_the_results": {"notes": ["Relaxing moves the nearest atoms: 6 O by between 0.69 Å inwards and 0.33 Å outwards. That counts only the distance from the site, and the whole move is up to 1.14 Å. The distances that shorten by 0.4 Å or more, to under 3.6 Å, are 1 O–O from 2.76 to 1.33 Å, 1 O–Y from 4.41 to 3.34 Å, 1 O–Y from 4.38 to 3.55 Å, 1 O–O from 3.65 to 3.04 Å and 1 O–O from 3.79 to 3.09 Å.", "The crystal's gap in r²SCAN is 2.63 eV, and the vacancy leaves 2.0 electrons in it, about 0.4 eV above the valence band, and 1.0 empty states in it, about 1.1 eV above the valence band.", "Many real oxides, nitrides and halides trap a hole on one or two anions beside a cation's vacancy, and a functional without exact exchange tends to spread it. So such a vacancy's empty levels may lie much deeper in the gap, and nothing here shows that it is a shallow acceptor.", "A learned potential (PET-OMat) gave DFT its first guess. It also pushed the atoms around this vacancy to look for other minima, and the lowest that it reached in that way led DFT to the form that counts. Such a search can miss a still lower one. Four further starting structures for DFT had a new bond between two of the vacancy's anions. Those gave no clearly lower form. Also relaxed: the same site from a starting structure with bonded anions, 0.34 eV higher (its largest move is O's 0.91 Å, its shortest new contact is O–O at 1.34 Å and its highest filled level lies about 0.3 eV above the valence band); the same site from a starting structure with bonded anions, 0.67 eV higher (its largest move is O's 1.22 Å and its shortest new contact is O–O at 1.35 Å); the same site from its first guess, 0.89 eV higher (its largest move is O's 0.29 Å); the same site from a starting structure with bonded anions, 1.83 eV higher."]}, "run_times": {"this_property": ["The learned potential PET-OMat, relaxations of a supercell with a vacancy (113 atoms, 1 defect position): 1.7 min on 16 vCPUs (AMD EPYC).", "r²SCAN relaxation in a fixed cell, 13 runs (4 k-points): from 49 s (114 atoms, 6 steps) to 4.1 min (113 atoms, spin-polarised, 15 steps) on 16 vCPUs (AMD EPYC), summing to 28 min.", "r²SCAN single point, 14 runs (113 atoms, spin-polarised): from 44 s (4 k-points) to 2.6 min (12 k-points) on 16 vCPUs (AMD EPYC), summing to 16 min.", "r²SCAN single point, 2 runs (19 atoms): 9 s (24 k-points) and 18 s (72 k-points) on 4 vCPUs (Intel Xeon).", "Together these used 12 vCPU-hours.", "Its runs, timed or not, include those on the perfect crystal, but not any shared ones behind its element's energy."]}}